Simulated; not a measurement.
{"formula": "C4H8Li2O8", "space_group": "P-1", "property": "Bader charges", "method": {"name": "r²SCAN+rVV10, with Bader's analysis of the density", "program": "our DFT code", "known_error": "In our tests on over 100 crystals, our DFT code's and VASP's mean charges of an element differed by 0.01 e in the median, and by about 0.3 e at most, in perchlorates, where our DFT code's match a calculation with all the electrons."}, "notes": ["Sites are numbered by element in the order of the structure's list, and are given only where an element's atoms differ by 0.05 e or more.", "A Bader charge is not an oxidation state: in a salt it's usually smaller, and in an alloy it also counts how the atoms share the space.", "Our own script averages the atoms' charges, and gives any maximum of the density on a bond between two like atoms of a non-metal or metalloid to those atoms.", "The remaining notes are on the crystal's structure and ground state.", "The gap in r²SCAN+rVV10 is typically 20 to 30% too narrow, by our tests."], "structure": {"cell": {"a": 6.07, "b": 7.18, "c": 8.918, "alpha": 103.93, "beta": 91.16, "gamma": 100.55}, "sites": [["Li", "2i", 0.1472, 0.3957, 0.395], ["Li", "2i", 0.1608, 0.0025, 0.7727], ["H", "2i", 0.0984, 0.2337, 0.1085], ["H", "2i", 0.1371, 0.7062, 0.8523], ["H", "2i", 0.1344, 0.5829, 0.1282], ["H", "2i", 0.2226, 0.1633, 0.5191], ["H", "2i", 0.2565, 0.9187, 0.1267], ["H", "2i", 0.4497, 0.3071, 0.5526], ["H", "2i", 0.4684, 0.4872, 0.1985], ["H", "2i", 0.4582, 0.0728, 0.3495], ["C", "2i", 0.1028, 0.7469, 0.3566], ["C", "2i", 0.2496, 0.6754, 0.2253], ["C", "2i", 0.3807, 0.8447, 0.1669], ["C", "2i", 0.4948, 0.2369, 0.9741], ["O", "2i", 0.0096, 0.1282, 0.6586], ["O", "2i", 0.0128, 0.7554, 0.812], ["O", "2i", 0.1002, 0.6702, 0.4693], ["O", "2i", 0.2851, 0.1837, 0.9679], ["O", "2i", 0.3381, 0.2349, 0.4668], ["O", "2i", 0.3872, 0.5641, 0.2811], ["O", "2i", 0.3858, 0.6446, 0.9132], ["O", "2i", 0.4654, 0.0236, 0.7185]], "relaxed_in": "r²SCAN+rVV10", "starting_structure": "a measured one from the Crystallography Open Database"}, "values": {"mean_charges_e": {"Li": 0.9, "H": 0.5, "C": 1.13, "O": -1.29}, "charges_of_unlike_sites_e": {"H1": 0.64, "H2": 0.64, "H3": 0.06, "H4": 0.63, "H5": 0.06, "H6": 0.64, "H7": 0.65, "H8": 0.65, "C1": 1.76, "C2": 0.51, "C3": 0.54, "C4": 1.73, "O1": -1.32, "O2": -1.32, "O3": -1.32, "O4": -1.3, "O5": -1.28, "O6": -1.23, "O7": -1.28, "O8": -1.24}, "mean_basin_volumes_Å3": {"Li": 3.0, "H": 2.8, "C": 5.4, "O": 16.6}}, "ground_state": {"method": "r²SCAN+rVV10", "program": "our DFT code", "energy_above_hull_meV_per_atom": 91, "magnetic_order": "none"}, "run_times": {"this_property": ["Our DFT code, r²SCAN+rVV10 single point with Bader charges (44 atoms, 120 k-points): 26 s on 16 vCPUs (AMD EPYC)."]}}